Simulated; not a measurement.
{"series": "A molecule breaks one of a surface atom's bonds (the etchant: HF; the proton's relay: none; the surface: Si₀.₅Ge₀.₅(100)-(2×1), with one H on each dimer atom; the site: 6; the atom's end groups: F; the atom's bonds to the solid: 3; the kind of bond: one to the solid)", "what_changes": "the bond", "about": "These values are gathered from the members' own records, and the series may have further members that aren't given here. A pair of members is compared in the methods that have both. The methods disagree on it if two put it in opposite orders, each by more than any stated margin, and it's otherwise too close to tell if one is within that margin. Signs are counted likewise. A percentage is null where the mean size is within the margin. Agreement between methods doesn't show that they're right.", "quantities": [{"quantity": "the barrier from the lowest earlier minimum on the surface to the saddle, in eV", "methods_and_checks": ["Plane-wave PAW DFT on slabs in VASP 6.6.1, with no zero-point terms. A learned potential proposed the structures, r²SCAN+rVV10 converged them, and any other method is a single point on those. Where 17 saddles from the same search were set against experiments, mostly for small molecules on silicon and metals, r²SCAN+rVV10's energy from the gas was off by 0.38 eV on average (70% of their mean size), and too low in 16. Against seven measured activation energies of eliminations from silanes, halodisilanes and germanes in the gas, r²SCAN+rVV10 with zero-point terms was off by 0.18 eV on average (8%), and missed our mark on the changes between like reactions (0.28 eV off, or about 100% of their mean size). On those molecules ωB97M-V (7%) and CCSD(T) (5%) met our marks. The highest step of one atom's removal didn't predict the measured activation energies of eight whole etches of Si and SiO₂, and missed our mark. Three of those, all by halogens or their atoms, had a stage for which no path to a stable product was found, and the other five were off by 0.8 eV on average (about 80%). These checks, and any counts of repeated searches, are from calculations in our DFT code, another code. The quickest 26 of 28 steps that were searched afresh in both codes had the same sort of outcome, though in one a search found only a part of the path. Their r²SCAN+rVV10 barriers and other energies differed by a mean 0.018 eV (under 2%), and by at most 0.05 eV but for two reaction energies (0.13 and 0.28 eV), whose searches probably found different products. The other 2 weren't compared. RPBE has no dispersion term, so can put a state that dispersion binds, as it does a large adsorbed molecule, far too high. The methods' agreement is therefore also counted without it. A value “on a cluster” is a hybrid's on the slab, corrected to the named method on a cluster that is cut from it, and so isn't independent of that hybrid's."], "members": [{"member": "to *GeH (a dimer bond)", "note": "Its own record lists a doubt.", "r²SCAN+rVV10": 1.37, "HSE06-D3(BJ)": 1.47, "rev-vdW-DF2": 1.28, "RPBE": 1.36, "ωB97M-V on a cluster": 1.47}, {"member": "to *Si (a back bond)", "note": "Its own record lists a doubt.", "r²SCAN+rVV10": 1.53, "HSE06-D3(BJ)": 1.71, "rev-vdW-DF2": 1.46, "RPBE": 1.56, "ωB97M-V on a cluster": 1.77}], "agreement": {"margin": 0.03, "all methods but RPBE and ωB97M-V on a cluster": {"on_each_member's_sign": {"agree": 2, "disagree": 0}, "on_each_pair's_order": {"agree": 1, "disagree": 0}}, "all methods": {"on_each_member's_sign": {"agree": 2, "disagree": 0}, "on_each_pair's_order": {"agree": 1, "disagree": 0}}, "HSE06-D3(BJ) against r²SCAN+rVV10": {"on_each_member's_sign": {"agree": 2, "disagree": 0}, "on_each_pair's_order": {"agree": 1, "disagree": 0}, "mean_difference": 0.14, "mean_absolute_difference_as_percent_of_the_mean_size": 9.7, "mean_absolute_difference_in_changes_between_members_as_percent_of_their_mean_size": 50.0}, "rev-vdW-DF2 against r²SCAN+rVV10": {"on_each_member's_sign": {"agree": 2, "disagree": 0}, "on_each_pair's_order": {"agree": 1, "disagree": 0}, "mean_difference": -0.08, "mean_absolute_difference_as_percent_of_the_mean_size": 5.5, "mean_absolute_difference_in_changes_between_members_as_percent_of_their_mean_size": 12.5}, "RPBE against r²SCAN+rVV10": {"on_each_member's_sign": {"agree": 2, "disagree": 0}, "on_each_pair's_order": {"agree": 1, "disagree": 0}, "mean_difference": 0.01, "mean_absolute_difference_as_percent_of_the_mean_size": 1.4, "mean_absolute_difference_in_changes_between_members_as_percent_of_their_mean_size": 25.0}, "ωB97M-V on a cluster against r²SCAN+rVV10": {"on_each_member's_sign": {"agree": 2, "disagree": 0}, "on_each_pair's_order": {"agree": 1, "disagree": 0}, "mean_difference": 0.17, "mean_absolute_difference_as_percent_of_the_mean_size": 11.7, "mean_absolute_difference_in_changes_between_members_as_percent_of_their_mean_size": 87.5}}}, {"quantity": "the largest rise on the whole way from the reactants to the products, any desorption included, in eV", "methods_and_checks": ["Plane-wave PAW DFT on slabs in VASP 6.6.1, with no zero-point terms. A learned potential proposed the structures, r²SCAN+rVV10 converged them, and any other method is a single point on those. Where 17 saddles from the same search were set against experiments, mostly for small molecules on silicon and metals, r²SCAN+rVV10's energy from the gas was off by 0.38 eV on average (70% of their mean size), and too low in 16. Against seven measured activation energies of eliminations from silanes, halodisilanes and germanes in the gas, r²SCAN+rVV10 with zero-point terms was off by 0.18 eV on average (8%), and missed our mark on the changes between like reactions (0.28 eV off, or about 100% of their mean size). On those molecules ωB97M-V (7%) and CCSD(T) (5%) met our marks. The highest step of one atom's removal didn't predict the measured activation energies of eight whole etches of Si and SiO₂, and missed our mark. Three of those, all by halogens or their atoms, had a stage for which no path to a stable product was found, and the other five were off by 0.8 eV on average (about 80%). These checks, and any counts of repeated searches, are from calculations in our DFT code, another code. The quickest 26 of 28 steps that were searched afresh in both codes had the same sort of outcome, though in one a search found only a part of the path. Their r²SCAN+rVV10 barriers and other energies differed by a mean 0.018 eV (under 2%), and by at most 0.05 eV but for two reaction energies (0.13 and 0.28 eV), whose searches probably found different products. The other 2 weren't compared. RPBE has no dispersion term, so can put a state that dispersion binds, as it does a large adsorbed molecule, far too high. The methods' agreement is therefore also counted without it. A value “on a cluster” is a hybrid's on the slab, corrected to the named method on a cluster that is cut from it, and so isn't independent of that hybrid's."], "members": [{"member": "to *GeH (a dimer bond)", "note": "Its own record lists a doubt.", "r²SCAN+rVV10": 1.37, "HSE06-D3(BJ)": 1.47, "rev-vdW-DF2": 1.28, "RPBE": 1.36, "ωB97M-V on a cluster": 1.47}, {"member": "to *Si (a back bond)", "note": "Its own record lists a doubt.", "r²SCAN+rVV10": 1.53, "HSE06-D3(BJ)": 1.71, "rev-vdW-DF2": 1.46, "RPBE": 1.56, "ωB97M-V on a cluster": 1.77}], "agreement": {"margin": 0.03, "all methods but RPBE and ωB97M-V on a cluster": {"on_each_member's_sign": {"agree": 2, "disagree": 0}, "on_each_pair's_order": {"agree": 1, "disagree": 0}}, "all methods": {"on_each_member's_sign": {"agree": 2, "disagree": 0}, "on_each_pair's_order": {"agree": 1, "disagree": 0}}, "HSE06-D3(BJ) against r²SCAN+rVV10": {"on_each_member's_sign": {"agree": 2, "disagree": 0}, "on_each_pair's_order": {"agree": 1, "disagree": 0}, "mean_difference": 0.14, "mean_absolute_difference_as_percent_of_the_mean_size": 9.7, "mean_absolute_difference_in_changes_between_members_as_percent_of_their_mean_size": 50.0}, "rev-vdW-DF2 against r²SCAN+rVV10": {"on_each_member's_sign": {"agree": 2, "disagree": 0}, "on_each_pair's_order": {"agree": 1, "disagree": 0}, "mean_difference": -0.08, "mean_absolute_difference_as_percent_of_the_mean_size": 5.5, "mean_absolute_difference_in_changes_between_members_as_percent_of_their_mean_size": 12.5}, "RPBE against r²SCAN+rVV10": {"on_each_member's_sign": {"agree": 2, "disagree": 0}, "on_each_pair's_order": {"agree": 1, "disagree": 0}, "mean_difference": 0.01, "mean_absolute_difference_as_percent_of_the_mean_size": 1.4, "mean_absolute_difference_in_changes_between_members_as_percent_of_their_mean_size": 25.0}, "ωB97M-V on a cluster against r²SCAN+rVV10": {"on_each_member's_sign": {"agree": 2, "disagree": 0}, "on_each_pair's_order": {"agree": 1, "disagree": 0}, "mean_difference": 0.17, "mean_absolute_difference_as_percent_of_the_mean_size": 11.7, "mean_absolute_difference_in_changes_between_members_as_percent_of_their_mean_size": 87.5}}}, {"quantity": "the saddle's energy from the gas, in eV", "methods_and_checks": ["Plane-wave PAW DFT on slabs in VASP 6.6.1, with no zero-point terms. A learned potential proposed the structures, r²SCAN+rVV10 converged them, and any other method is a single point on those. Where 17 saddles from the same search were set against experiments, mostly for small molecules on silicon and metals, r²SCAN+rVV10's energy from the gas was off by 0.38 eV on average (70% of their mean size), and too low in 16. Against seven measured activation energies of eliminations from silanes, halodisilanes and germanes in the gas, r²SCAN+rVV10 with zero-point terms was off by 0.18 eV on average (8%), and missed our mark on the changes between like reactions (0.28 eV off, or about 100% of their mean size). On those molecules ωB97M-V (7%) and CCSD(T) (5%) met our marks. The highest step of one atom's removal didn't predict the measured activation energies of eight whole etches of Si and SiO₂, and missed our mark. Three of those, all by halogens or their atoms, had a stage for which no path to a stable product was found, and the other five were off by 0.8 eV on average (about 80%). These checks, and any counts of repeated searches, are from calculations in our DFT code, another code. The quickest 26 of 28 steps that were searched afresh in both codes had the same sort of outcome, though in one a search found only a part of the path. Their r²SCAN+rVV10 barriers and other energies differed by a mean 0.018 eV (under 2%), and by at most 0.05 eV but for two reaction energies (0.13 and 0.28 eV), whose searches probably found different products. The other 2 weren't compared. RPBE has no dispersion term, so can put a state that dispersion binds, as it does a large adsorbed molecule, far too high. The methods' agreement is therefore also counted without it. A value “on a cluster” is a hybrid's on the slab, corrected to the named method on a cluster that is cut from it, and so isn't independent of that hybrid's."], "members": [{"member": "to *GeH (a dimer bond)", "note": "Its own record lists a doubt.", "r²SCAN+rVV10": 0.97, "HSE06-D3(BJ)": 1.13, "rev-vdW-DF2": 0.93, "RPBE": 1.31, "ωB97M-V on a cluster": 1.13}, {"member": "to *Si (a back bond)", "note": "Its own record lists a doubt.", "r²SCAN+rVV10": 1.14, "HSE06-D3(BJ)": 1.37, "rev-vdW-DF2": 1.11, "RPBE": 1.49, "ωB97M-V on a cluster": 1.41}], "agreement": {"margin": 0.03, "all methods but RPBE and ωB97M-V on a cluster": {"on_each_member's_sign": {"agree": 2, "disagree": 0}, "on_each_pair's_order": {"agree": 1, "disagree": 0}}, "all methods": {"on_each_member's_sign": {"agree": 2, "disagree": 0}, "on_each_pair's_order": {"agree": 1, "disagree": 0}}, "HSE06-D3(BJ) against r²SCAN+rVV10": {"on_each_member's_sign": {"agree": 2, "disagree": 0}, "on_each_pair's_order": {"agree": 1, "disagree": 0}, "mean_difference": 0.195, "mean_absolute_difference_as_percent_of_the_mean_size": 18.5, "mean_absolute_difference_in_changes_between_members_as_percent_of_their_mean_size": 41.2}, "rev-vdW-DF2 against r²SCAN+rVV10": {"on_each_member's_sign": {"agree": 2, "disagree": 0}, "on_each_pair's_order": {"agree": 1, "disagree": 0}, "mean_difference": -0.035, "mean_absolute_difference_as_percent_of_the_mean_size": 3.3, "mean_absolute_difference_in_changes_between_members_as_percent_of_their_mean_size": 5.9}, "RPBE against r²SCAN+rVV10": {"on_each_member's_sign": {"agree": 2, "disagree": 0}, "on_each_pair's_order": {"agree": 1, "disagree": 0}, "mean_difference": 0.345, "mean_absolute_difference_as_percent_of_the_mean_size": 32.7, "mean_absolute_difference_in_changes_between_members_as_percent_of_their_mean_size": 5.9}, "ωB97M-V on a cluster against r²SCAN+rVV10": {"on_each_member's_sign": {"agree": 2, "disagree": 0}, "on_each_pair's_order": {"agree": 1, "disagree": 0}, "mean_difference": 0.215, "mean_absolute_difference_as_percent_of_the_mean_size": 20.4, "mean_absolute_difference_in_changes_between_members_as_percent_of_their_mean_size": 64.7}}}, {"quantity": "the adsorption energy, in eV", "methods_and_checks": ["Plane-wave PAW DFT on slabs in VASP 6.6.1, with no zero-point terms. A learned potential proposed the structures, r²SCAN+rVV10 converged them, and any other method is a single point on those. Where 17 saddles from the same search were set against experiments, mostly for small molecules on silicon and metals, r²SCAN+rVV10's energy from the gas was off by 0.38 eV on average (70% of their mean size), and too low in 16. Against seven measured activation energies of eliminations from silanes, halodisilanes and germanes in the gas, r²SCAN+rVV10 with zero-point terms was off by 0.18 eV on average (8%), and missed our mark on the changes between like reactions (0.28 eV off, or about 100% of their mean size). On those molecules ωB97M-V (7%) and CCSD(T) (5%) met our marks. The highest step of one atom's removal didn't predict the measured activation energies of eight whole etches of Si and SiO₂, and missed our mark. Three of those, all by halogens or their atoms, had a stage for which no path to a stable product was found, and the other five were off by 0.8 eV on average (about 80%). These checks, and any counts of repeated searches, are from calculations in our DFT code, another code. The quickest 26 of 28 steps that were searched afresh in both codes had the same sort of outcome, though in one a search found only a part of the path. Their r²SCAN+rVV10 barriers and other energies differed by a mean 0.018 eV (under 2%), and by at most 0.05 eV but for two reaction energies (0.13 and 0.28 eV), whose searches probably found different products. The other 2 weren't compared. RPBE has no dispersion term, so can put a state that dispersion binds, as it does a large adsorbed molecule, far too high. The methods' agreement is therefore also counted without it. A value “on a cluster” is a hybrid's on the slab, corrected to the named method on a cluster that is cut from it, and so isn't independent of that hybrid's."], "members": [{"member": "to *GeH (a dimer bond)", "note": "Its own record lists a doubt.", "r²SCAN+rVV10": -0.4, "HSE06-D3(BJ)": -0.34, "rev-vdW-DF2": -0.35, "RPBE": -0.05, "ωB97M-V on a cluster": -0.34}, {"member": "to *Si (a back bond)", "note": "Its own record lists a doubt.", "r²SCAN+rVV10": -0.4, "HSE06-D3(BJ)": -0.34, "rev-vdW-DF2": -0.35, "RPBE": -0.06, "ωB97M-V on a cluster": -0.36}], "agreement": {"margin": 0.03, "all methods but RPBE and ωB97M-V on a cluster": {"on_each_member's_sign": {"agree": 2, "disagree": 0}, "on_each_pair's_order": {"agree": 0, "disagree": 0, "too_close_to_tell": 1}}, "all methods": {"on_each_member's_sign": {"agree": 2, "disagree": 0}, "on_each_pair's_order": {"agree": 0, "disagree": 0, "too_close_to_tell": 1}}, "HSE06-D3(BJ) against r²SCAN+rVV10": {"on_each_member's_sign": {"agree": 2, "disagree": 0}, "on_each_pair's_order": {"agree": 0, "disagree": 0, "too_close_to_tell": 1}, "mean_difference": 0.06, "mean_absolute_difference_as_percent_of_the_mean_size": 15.0, "mean_absolute_difference_in_changes_between_members_as_percent_of_their_mean_size": null}, "rev-vdW-DF2 against r²SCAN+rVV10": {"on_each_member's_sign": {"agree": 2, "disagree": 0}, "on_each_pair's_order": {"agree": 0, "disagree": 0, "too_close_to_tell": 1}, "mean_difference": 0.05, "mean_absolute_difference_as_percent_of_the_mean_size": 12.5, "mean_absolute_difference_in_changes_between_members_as_percent_of_their_mean_size": null}, "RPBE against r²SCAN+rVV10": {"on_each_member's_sign": {"agree": 2, "disagree": 0}, "on_each_pair's_order": {"agree": 0, "disagree": 0, "too_close_to_tell": 1}, "mean_difference": 0.345, "mean_absolute_difference_as_percent_of_the_mean_size": 86.2, "mean_absolute_difference_in_changes_between_members_as_percent_of_their_mean_size": null}, "ωB97M-V on a cluster against r²SCAN+rVV10": {"on_each_member's_sign": {"agree": 2, "disagree": 0}, "on_each_pair's_order": {"agree": 0, "disagree": 0, "too_close_to_tell": 1}, "mean_difference": 0.05, "mean_absolute_difference_as_percent_of_the_mean_size": 12.5, "mean_absolute_difference_in_changes_between_members_as_percent_of_their_mean_size": null}}}, {"quantity": "the reaction energy, in eV", "methods_and_checks": ["Plane-wave PAW DFT on slabs in VASP 6.6.1, with no zero-point terms. A learned potential proposed the structures, r²SCAN+rVV10 converged them, and any other method is a single point on those. Where 17 saddles from the same search were set against experiments, mostly for small molecules on silicon and metals, r²SCAN+rVV10's energy from the gas was off by 0.38 eV on average (70% of their mean size), and too low in 16. Against seven measured activation energies of eliminations from silanes, halodisilanes and germanes in the gas, r²SCAN+rVV10 with zero-point terms was off by 0.18 eV on average (8%), and missed our mark on the changes between like reactions (0.28 eV off, or about 100% of their mean size). On those molecules ωB97M-V (7%) and CCSD(T) (5%) met our marks. The highest step of one atom's removal didn't predict the measured activation energies of eight whole etches of Si and SiO₂, and missed our mark. Three of those, all by halogens or their atoms, had a stage for which no path to a stable product was found, and the other five were off by 0.8 eV on average (about 80%). These checks, and any counts of repeated searches, are from calculations in our DFT code, another code. The quickest 26 of 28 steps that were searched afresh in both codes had the same sort of outcome, though in one a search found only a part of the path. Their r²SCAN+rVV10 barriers and other energies differed by a mean 0.018 eV (under 2%), and by at most 0.05 eV but for two reaction energies (0.13 and 0.28 eV), whose searches probably found different products. The other 2 weren't compared. RPBE has no dispersion term, so can put a state that dispersion binds, as it does a large adsorbed molecule, far too high. The methods' agreement is therefore also counted without it. A value “on a cluster” is a hybrid's on the slab, corrected to the named method on a cluster that is cut from it, and so isn't independent of that hybrid's."], "members": [{"member": "to *GeH (a dimer bond)", "note": "Its own record lists a doubt.", "r²SCAN+rVV10": -1.51, "HSE06-D3(BJ)": -1.33, "rev-vdW-DF2": -1.35, "RPBE": -0.94, "ωB97M-V on a cluster": -1.52}, {"member": "to *Si (a back bond)", "note": "Its own record lists a doubt.", "r²SCAN+rVV10": -0.98, "HSE06-D3(BJ)": -0.75, "rev-vdW-DF2": -0.84, "RPBE": -0.47, "ωB97M-V on a cluster": -0.98}], "agreement": {"margin": 0.03, "all methods but RPBE and ωB97M-V on a cluster": {"on_each_member's_sign": {"agree": 2, "disagree": 0}, "on_each_pair's_order": {"agree": 1, "disagree": 0}}, "all methods": {"on_each_member's_sign": {"agree": 2, "disagree": 0}, "on_each_pair's_order": {"agree": 1, "disagree": 0}}, "HSE06-D3(BJ) against r²SCAN+rVV10": {"on_each_member's_sign": {"agree": 2, "disagree": 0}, "on_each_pair's_order": {"agree": 1, "disagree": 0}, "mean_difference": 0.205, "mean_absolute_difference_as_percent_of_the_mean_size": 16.5, "mean_absolute_difference_in_changes_between_members_as_percent_of_their_mean_size": 9.4}, "rev-vdW-DF2 against r²SCAN+rVV10": {"on_each_member's_sign": {"agree": 2, "disagree": 0}, "on_each_pair's_order": {"agree": 1, "disagree": 0}, "mean_difference": 0.15, "mean_absolute_difference_as_percent_of_the_mean_size": 12.0, "mean_absolute_difference_in_changes_between_members_as_percent_of_their_mean_size": 3.8}, "RPBE against r²SCAN+rVV10": {"on_each_member's_sign": {"agree": 2, "disagree": 0}, "on_each_pair's_order": {"agree": 1, "disagree": 0}, "mean_difference": 0.54, "mean_absolute_difference_as_percent_of_the_mean_size": 43.4, "mean_absolute_difference_in_changes_between_members_as_percent_of_their_mean_size": 11.3}, "ωB97M-V on a cluster against r²SCAN+rVV10": {"on_each_member's_sign": {"agree": 2, "disagree": 0}, "on_each_pair's_order": {"agree": 1, "disagree": 0}, "mean_difference": -0.005, "mean_absolute_difference_as_percent_of_the_mean_size": 0.4, "mean_absolute_difference_in_changes_between_members_as_percent_of_their_mean_size": 1.9}}}]}